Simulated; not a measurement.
{"formula": "SrGeO3", "space_group": "Pm-3m", "property": "the elastic constants, and the bulk, shear and Young's moduli", "method": {"name": "small strains, starting from the crystal as relaxed in revPBE", "program": "our DFT code", "run_in": "revPBE", "as_run": ["Our DFT code strained the relaxed crystal, in revPBE."], "in_general": "The cell is strained slightly along each independent direction, its atoms are relaxed, and the elastic constants are read from the stresses, in the ground state's own method and magnetic order. The moduli are Hill's means for a dense polycrystal at 0 K. They say how a perfect crystal gives at first, and nothing of when it yields or breaks. Our DFT code, VASP or ABINIT gives the forces and stresses, and our own scripts fit the constants to them. Outside our DFT code they also relax the atoms, and they correct VASP's stress for its cutoff."}, "notes": ["Our DFT code strained the relaxed crystal, in revPBE."], "structure": {"cell": {"a": 3.881}, "sites": [["Sr", "1a", 0, 0, 0], ["Ge", "1b", 0.5, 0.5, 0.5], ["O", "3c", 0, 0.5, 0.5]], "relaxed_in": "revPBE", "starting_structure": "a measured one from the Crystallography Open Database"}, "values": {"bulk_modulus_in_GPa": 146, "shear_modulus_in_GPa": 109, "Young's_modulus_in_GPa": 263}, "notes_on_the_results": {"notes": ["Elastic constants in GPa (atoms relaxed under strains of about 2%): C₁₁ = 256, C₁₂ = 91.1, C₄₄ = 132.", "A polycrystal, by Hill's mean: bulk modulus 146 GPa, shear modulus 109 GPa, Young's modulus 263 GPa, Poisson's ratio 0.20."]}, "run_times": {"this_calculation": ["Our DFT code, revPBE relaxation in a fixed cell for the elastic constants, 2 runs (5 atoms, 18×18×18 k-mesh, 1 step): 4 s each on 16 vCPUs (AMD EPYC)."]}}